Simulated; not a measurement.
{"fragment": "cyclo[C(CHC)CHCHCHCH]", "formula": "C7H5", "face": "RuAl(110)", "about": "Part of a network of reactions for the thermal atomic layer deposition of RuAl on itself. The slab was cut from the crystal at rev-vdW-DF2's lattice (a = 2.993 Å), and is 6.3 Å thick, with its lowest 50% of atoms held and Al and Ru outermost. In rev-vdW-DF2 its surface energy is 42% above that of the lowest face that was tried, (100), at chemical potentials midway between those of the film's equilibria with its two neighbouring solids. In rev-vdW-DF2's tests of this slab with Cl, CO and an adatom, a finer k-mesh than the energies' moved an energy of adsorption by up to 0.007 eV (0.4%), a wider cell (where the site was the same) by 0.01 eV (0.6%), and more held layers by 0.05 eV (2.7%), where the percentages are of those energies' mean size. The clean slab has no moment in rev-vdW-DF2, but r²SCAN+rVV10 has a magnetic state that is 1 meV an atom lower, which isn't used.", "method": "Plane-wave PAW DFT. rev-vdW-DF2 made the structures and vibrations, from starts that learned potentials proposed, and r²SCAN+rVV10, optB88-vdW and RPBE are single points on those structures. optB88-vdW is close kin to rev-vdW-DF2, so their agreement shows little, and RPBE has no dispersion, so it binds large fragments too weakly. A star marks what is adsorbed. Each fragment is alone in its cell on a clean face, where a film that grows is crowded and rough. Energies are electronic, with no zero-point energy unless they say so. The slab is Al32Ru32, with its lowest 32 atoms held, in a cell of 1.01 nm² by 22.5 Å, with a dipole correction. Its k-mesh is 2×2 shifted for structures and 3×3 for energies, which are extrapolated from a Gaussian smearing of 0.2 eV. Each energy had a search for lower electronic states. rev-vdW-DF2's also tested for a magnet, and the other methods have spin only where it found one. Free molecules and solids were relaxed in rev-vdW-DF2 too, in cells and meshes of their own, and each method has one cutoff for them and the slab. Atoms count as bonded within 1.22 times the sum of their covalent radii plus 0.1 Å, and hollows of different stacking aren't told apart. Wavenumbers are with the slab held still, so by the reduced mass the stretch of a bond to one of its atoms is too low, by up to about half where that atom is much the lighter.", "search": "The learned potential PET-MAD relaxed 112 starts, which were made by docking it at random sites. It then tried 96 changes to the lowest. Another learned potential relaxed 144 more starts. DFT relaxed 5 of the proposed structures.", "known_errors": ["Against 9 binding energies of H, O and small molecules on Ru, Rh and Ir, derived from measurements, the mean absolute error was 0.33 eV (29% of the mean size) in rev-vdW-DF2, 0.49 (43%) in r²SCAN+rVV10, 0.33 (29%) in optB88-vdW and 0.29 (25%) in RPBE. In rev-vdW-DF2, all of them were too strong. RPBE's error is mostly that of NH₃ and two alkanes, which it binds too weakly or not at all. In rev-vdW-DF2, 7 differences between them of over 0.2 eV (0.61 on average) were 25% off, and 100% had the right sign. So rev-vdW-DF2 missed our pass mark (0.2 eV and 25%, with differences under 50% off and 85% right in sign). Trends between faces are barely tested. No measured case had a halogen, a precursor or a large ligand, or was on Mo or a compound.", "A random 75 early fragments were searched again, about three times as hard and from another seed. In rev-vdW-DF2 that found a state over 0.1 eV lower (3% of a mean formation energy) in 6 of them, by at most 0.8 eV. The larger ones among them had had about 50 to 65 starts on PET-MAD, where later ones have 112."], "first_starts_that_became_something_else_on_PET-MAD": {"cyclo[C(CHC)CCHCHCH]* + H*": 3, "[C]1[CH][C]2[CH][CH][CH][CH]12*": 1, "cyclo[C(CHC)CHCCHCH]* + H*": 1, "cyclo[C(CC)CHCHCHCH]* + H*": 1, "others": 1}, "formation_energy_eV": {"reaction": "7 CH4(g) → cyclo[C(CHC)CHCHCHCH]* + 11.5 H2(g)", "rev-vdW-DF2": 6.62, "r²SCAN+rVV10": 7.46, "optB88-vdW": 6.82, "RPBE": 9.02, "range": "2.40 eV, 32% of their mean size (0.84 eV without RPBE)", "signs": "agree"}, "in_rev-vdW-DF2": {"bonded": "C to 1 Al and 2 Ru; C to 1 Ru (×4); C to 1 Al; C to 1 Al and 1 Ru", "bonds_to_the_slab_Å": {"C1–Ru(s)": [1.91, 2.0], "C1–Al(s)": [2.37], "C2–Ru(s)": [2.46], "C4–Al(s)": [2.39], "C5–Ru(s)": [2.26], "C7–Ru(s)": [2.28], "C9–Ru(s)": [2.19], "C11–Ru(s)": [2.32], "C11–Al(s)": [2.53]}, "own_bonds_Å": {"C1–C2": 1.42, "C2–C4": 1.44, "C4–C5": 1.45, "C5–C7": 1.44, "C7–C9": 1.49, "C4–C11": 1.49, "C9–C11": 1.44}, "bader_charge_e": -1.24, "bader_charges_e": {"C1": -0.65, "C2": -0.11, "C4": -0.17, "C5": -0.12, "C7": -0.14, "C9": -0.12, "C11": -0.21}, "work_function_eV": {"clean": 4.91, "with_it": 4.32}, "d_band_centre_of_the_bonded_atoms_when_clean_eV": -0.83, "largest_move_of_a_slab_atom_Å": 0.18, "wavenumbers_cm-1": "92 110 154 249 294 311 384 407 451 487 556 573 598 687 743 760 770 788 863 895 935 986 1028 1118 1177 1191 1230 1276 1299 1347 1363 3036 3071 3087 3091 3105", "poses_and_their_eV_above_it_on_the_structures_mesh": [["C to 1 Al and 2 Ru; C to 1 Ru (×4); C to 1 Al; C to 1 Al and 1 Ru", 0.0], ["C to 1 Al and 2 Ru; C to 1 Ru (×4); C to 1 Al and 1 Ru (×2)", 0.21], ["C to 1 Al and 2 Ru; C to 1 Ru (×4); C to 1 Al", 0.23], ["C to 1 Al and 2 Ru; C to 1 Ru (×6)", 0.25]], "structure_Å": "C1 0.00 0.00 1.28; C2 0.17 -1.12 2.14; H3 -0.64 -1.50 2.77; C4 1.47 -1.75 2.17; C5 1.77 -3.16 2.30; H6 1.08 -3.89 2.70; C7 3.20 -3.31 2.22; H8 3.73 -4.18 2.63; C9 3.82 -1.97 2.18; H10 4.73 -1.75 2.74; C11 2.75 -1.01 2.06; H12 2.80 0.00 2.47; Al(s) 1.52 -1.13 -0.14; Ru(s) -1.15 -1.09 0.06; Ru(s) 0.58 1.35 0.07; Ru(s) 2.31 -3.61 0.15; Ru(s) 4.04 -1.20 0.14"}, "run_times": ["a search for a fragment's poses with the learned potential PET-MAD (76 atoms): 826 s on 16 vCPUs (Intel Xeon).", "relaxations with a learned potential, and not DFT (76 atoms): 29 s on one shared H100.", "rev-vdW-DF2 relaxation of a slab, 6 runs (64 to 76 atoms): 22 to 155 s each on 16 vCPUs (AMD EPYC, Intel Xeon).", "rev-vdW-DF2 single point on a slab, with a search for lower electronic states, 3 runs (64 to 76 atoms): 40 to 566 s each on 16 vCPUs (Intel Xeon).", "r²SCAN+rVV10 single point on a slab, with a search for lower electronic states, 2 runs (64 to 76 atoms): 60 to 114 s each on 16 vCPUs (AMD EPYC).", "optB88-vdW single point on a slab, with a search for lower electronic states, 2 runs (64 to 76 atoms): 42 to 61 s each on 16 vCPUs (AMD EPYC, Intel Xeon).", "RPBE single point on a slab, with a search for lower electronic states, 2 runs (64 to 76 atoms): 22 s each on 16 vCPUs (AMD EPYC, Intel Xeon).", "rev-vdW-DF2 force constants of an adsorbate by finite differences in the DFT code, 2 runs (76 atoms): 349 to 707 s each on 16 vCPUs (AMD EPYC, Intel Xeon)."]}